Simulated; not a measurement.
{"material": "amorphous Ta₅₂Ga₂₆Ti₂₂ oxide", "nominal_atomic_percent": {"Ga": 8.31, "O": 68.05, "Ta": 16.61, "Ti": 7.03}, "how_its_cells_were_made": "The learned potential PET-MAD-S 1.6 cooled 6 melts of about 98 atoms (starting temperature 3800 to 4300 K) at 85 to 94 K/ps, with its pressure corrected to DFT's, to 45% of their starting temperature, and then to 300 K in a few ps. VASP, in r²SCAN+rVV10 without spin, then relaxed each glass's atoms and volume at 0 K. Springs kept the hot anions from pairing. So fast a quench leaves more disorder than a real glass has, and the composition may really crystallise or unmix.", "cell": "Number 3 of 6. One cell's values scatter about the glass's.", "atoms_in_the_cell": {"Ga": 9, "O": 70, "Ta": 17, "Ti": 7}, "structure": {"method": "A learned potential's quench, last relaxed in r²SCAN+rVV10 by our DFT code.", "cubic_cell_side_angstrom": 11.067, "positions_angstrom": {"Ga": [[1.81, 0.61, 9.65], [10.44, 8.37, 7.71], [3.88, 7.64, 0.03], [11.0, 2.5, 7.4], [1.6, 4.21, 9.74], [2.5, 5.47, 1.99], [7.04, 2.47, 3.28], [8.85, 9.49, 4.83], [10.74, 6.95, 2.36]], "O": [[10.55, 2.63, 5.65], [4.12, 0.82, 4.31], [6.1, 10.36, 2.29], [2.43, 10.65, 6.14], [1.63, 2.36, 10.27], [4.21, 3.23, 10.78], [7.25, 5.53, 3.38], [0.63, 9.97, 0.97], [7.75, 2.6, 6.26], [3.98, 6.44, 1.37], [4.72, 9.37, 4.85], [6.49, 7.33, 6.51], [1.46, 9.83, 9.35], [7.47, 0.97, 8.54], [5.04, 7.13, 9.75], [9.3, 0.58, 6.69], [9.39, 2.75, 8.54], [5.44, 2.54, 8.23], [2.09, 7.61, 10.98], [7.69, 7.49, 8.92], [7.76, 4.75, 8.36], [9.33, 9.63, 8.48], [3.85, 8.54, 7.23], [2.26, 8.44, 4.6], [4.64, 1.76, 1.71], [10.27, 7.82, 0.8], [2.36, 2.44, 2.69], [10.91, 8.6, 3.37], [2.71, 5.28, 8.72], [3.39, 0.26, 8.59], [10.28, 6.32, 4.55], [8.19, 5.23, 5.72], [1.28, 10.95, 3.64], [5.57, 0.86, 10.54], [1.39, 6.0, 5.96], [10.65, 1.25, 2.0], [3.81, 4.57, 3.0], [9.55, 3.1, 0.52], [8.59, 5.81, 10.78], [2.0, 4.3, 0.64], [9.71, 5.46, 2.23], [5.62, 3.16, 4.1], [7.29, 9.81, 5.72], [5.93, 9.86, 8.62], [5.45, 0.51, 6.69], [1.33, 6.46, 2.92], [0.23, 0.9, 8.39], [3.48, 10.02, 2.39], [10.91, 4.73, 9.75], [7.74, 8.78, 0.01], [3.08, 3.45, 5.59], [10.66, 7.78, 9.5], [6.35, 7.45, 1.7], [9.42, 0.59, 10.5], [4.94, 6.82, 4.08], [6.05, 4.33, 1.41], [10.19, 8.73, 5.81], [9.7, 11.04, 4.24], [1.11, 8.35, 7.04], [8.92, 10.46, 1.78], [8.12, 8.51, 3.44], [2.86, 0.57, 0.28], [1.33, 3.54, 7.74], [4.1, 5.91, 6.47], [7.26, 0.95, 4.28], [4.82, 9.29, 0.06], [7.3, 3.14, 10.16], [9.7, 6.71, 7.35], [7.33, 1.88, 1.56], [8.75, 3.11, 3.74]], "Ta": [[2.53, 4.87, 6.88], [5.59, 5.97, 2.49], [7.3, 2.84, 7.99], [5.25, 0.63, 8.66], [4.8, 7.53, 5.83], [2.88, 10.25, 4.25], [0.59, 7.58, 5.08], [5.93, 2.77, 0.36], [5.94, 10.9, 5.09], [8.94, 5.02, 3.88], [9.23, 4.11, 10.13], [6.29, 8.48, 9.77], [3.79, 2.84, 3.97], [2.84, 2.44, 0.83], [9.37, 0.38, 8.6], [10.8, 10.48, 2.57], [7.96, 6.24, 7.22]], "Ti": [[4.54, 10.81, 1.22], [9.13, 1.29, 1.05], [2.44, 9.6, 7.56], [0.75, 8.69, 10.73], [7.39, 9.15, 1.97], [9.09, 7.49, 10.49], [9.16, 1.58, 5.2]]}}, "density": {"method": "The volume that VASP's r²SCAN+rVV10 gave after the learned potential's quench.", "known_error": "It was 4% from the measured density (root mean square) in 45 oxide glasses and dense films.", "g_per_cm3": 6.32}, "thermal_conductivity": {"method": "Calculated by the harmonic theory of Allen and Feldman, in r²SCAN+rVV10 without spin, by our plane-wave PAW DFT code. That relaxed the cell's atoms again at its volume, to 0.003 eV/Å, and found its force constants by perturbation theory, at 500 eV and Γ. They were interpolated to 4×4×4 wavevectors, with the long-ranged forces of the Born charges. A mode's diffusivity sums its couplings to the others by the heat flux, and we gave that sum's delta function a Gaussian's standard deviation of 1.1 meV, which is four spacings of the lower half of the modes. The modes have Bose–Einstein statistics, and the structure is frozen at every temperature. Anharmonicity, the long free paths of sound waves, any electrons' heat and a film's interfaces are left out.", "known_error": "It usually reads low, and it failed its check on films. For about 55 bulk oxide glasses at room temperature, it gave a median 0.8 of the measured value, and 0.65 to 1.1 for eight in ten. About a quarter of those were measured as diffusivities, which we multiplied by our own heat capacities. For 19 oxide and nitride films the median was 0.8 too, but that range was 0.5 to 1.6, and it predicted the changes between one laboratory's films no better than assuming none. In–Zn and In–Ga–Zn oxides read 0.45 to 0.75, and no oxide of Hf or Zr could be checked. Other temperatures are nearly unchecked, and the cold values can be much lower still, as Si₃N₄'s was at 100 K.", "at_300_k_w_per_m_k": 0.751, "along_x_y_and_z_at_300_k_w_per_m_k": [0.756, 0.713, 0.786], "by_temperature_w_per_m_k": {"100 K": 0.391, "150 K": 0.528, "200 K": 0.626, "250 K": 0.698, "300 K": 0.751, "400 K": 0.823, "500 K": 0.865, "600 K": 0.891}}, "dielectric_response": {"method": "Perturbation theory in r²SCAN+rVV10 by our DFT code, on a shifted 2×2×2 mesh, with the ions' part from the harmonic modes at Γ. One soft mode can dominate that part in a cell.", "known_error": "These weren't themselves checked against measurements. In 356 oxide cells both constants were a median 2% above those of a method in VASP, whose static constant erred by about 25% against measured oxides. That one was 1.6 to 1.8 times too high for five of nine films with much La or Zr, and only 0.4 to 0.6 of the four highest measured constants, those of Nb₂O₅, SrTa₂O₆, LaLuO₃ and a bismuth borate.", "electronic_dielectric_constant": 4.22, "static_dielectric_constant": 19.2, "mean_born_charges_e": {"Ga": 3.23, "O": -2.39, "Ta": 6.11, "Ti": 4.87}}, "run_times": ["r²SCAN+rVV10 relaxation, perturbation theory with a field and Allen–Feldman sums in our DFT code (103 atoms): 619 s on 16 vCPUs (AMD EPYC)."]}